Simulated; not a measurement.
{"material": "amorphous Ti₆₂Nb₂₃La₁₀Zr₅ oxide", "nominal_atomic_percent": {"La": 3.26, "Nb": 7.5, "O": 67.37, "Ti": 20.23, "Zr": 1.63}, "how_its_cells_were_made": "The learned potential PET-MAD-S 1.6 cooled 6 melts of about 99 atoms (starting temperature 2900 to 3500 K) at 64 to 77 K/ps, with its pressure corrected to DFT's, to 45% of their starting temperature, and then to 300 K in a few ps. VASP, in r²SCAN+rVV10 without spin, then relaxed each glass's atoms and volume at 0 K. Springs kept the hot anions from pairing. So fast a quench leaves more disorder than a real glass has, and the composition may really crystallise or unmix.", "cell": "Number 5 of 6. One cell's values scatter about the glass's.", "atoms_in_the_cell": {"La": 4, "Nb": 8, "O": 68, "Ti": 20, "Zr": 1}, "structure": {"method": "A learned potential's quench, last relaxed in r²SCAN+rVV10 by our DFT code.", "cubic_cell_side_angstrom": 10.924, "positions_angstrom": {"La": [[0.75, 2.31, 4.44], [8.87, 8.67, 7.06], [3.29, 10.17, 5.97], [6.97, 9.94, 3.34]], "Nb": [[4.56, 1.56, 3.76], [4.03, 6.07, 6.79], [10.73, 9.98, 4.13], [10.88, 4.57, 1.88], [10.71, 6.31, 5.03], [8.66, 10.87, 10.88], [8.98, 7.34, 0.91], [1.26, 6.19, 10.13]], "O": [[0.28, 8.05, 5.2], [5.78, 5.64, 2.83], [7.69, 10.81, 6.73], [10.28, 0.66, 3.3], [8.63, 3.43, 6.32], [10.71, 9.97, 7.78], [0.63, 9.16, 2.62], [10.35, 5.97, 3.1], [4.51, 7.94, 6.66], [9.01, 9.54, 4.75], [6.4, 5.21, 10.38], [5.31, 1.03, 2.14], [10.1, 3.57, 0.49], [10.46, 5.76, 6.82], [2.95, 8.95, 8.36], [5.28, 10.37, 8.16], [3.87, 1.46, 7.1], [1.0, 4.77, 5.09], [6.64, 2.02, 7.45], [2.04, 7.52, 0.37], [6.7, 8.11, 8.03], [5.98, 4.71, 6.43], [7.9, 5.8, 1.6], [1.6, 4.95, 0.79], [3.42, 4.16, 6.74], [5.06, 5.97, 8.48], [2.83, 1.18, 4.01], [3.54, 8.7, 4.18], [7.99, 7.37, 10.31], [1.77, 2.33, 9.94], [2.25, 6.41, 6.96], [1.07, 9.96, 10.53], [9.85, 1.17, 5.97], [7.28, 3.23, 2.04], [3.33, 9.84, 1.26], [0.38, 4.52, 9.13], [8.02, 5.86, 7.92], [4.33, 3.14, 8.9], [5.22, 0.06, 4.7], [7.35, 4.74, 4.37], [4.37, 5.92, 4.9], [5.39, 3.12, 0.29], [8.34, 8.01, 2.63], [5.39, 8.23, 2.12], [8.11, 0.62, 1.74], [10.48, 6.25, 0.5], [4.19, 0.8, 10.24], [5.01, 8.01, 10.12], [1.01, 10.75, 5.38], [7.13, 1.24, 10.07], [9.89, 3.32, 3.1], [1.88, 0.3, 8.15], [7.69, 1.48, 4.25], [5.36, 2.71, 5.15], [8.7, 6.55, 5.2], [2.83, 5.44, 9.46], [4.28, 5.16, 0.79], [8.24, 10.16, 9.11], [10.06, 1.04, 10.78], [10.15, 1.94, 8.5], [6.36, 7.66, 4.34], [2.97, 6.36, 2.83], [4.26, 3.6, 3.13], [1.14, 2.54, 6.8], [0.55, 7.57, 9.03], [6.32, 10.2, 0.55], [1.49, 3.71, 2.71], [9.39, 9.22, 0.59]], "Ti": [[4.91, 9.12, 0.65], [5.51, 4.49, 4.44], [6.87, 0.32, 8.35], [4.43, 7.39, 3.55], [6.33, 4.62, 1.29], [3.03, 4.77, 2.14], [8.54, 2.1, 2.74], [4.92, 2.9, 7.08], [4.84, 8.62, 8.39], [8.09, 1.63, 6.04], [0.18, 0.94, 7.35], [1.7, 9.14, 1.1], [1.22, 9.36, 8.85], [6.87, 6.57, 9.05], [5.64, 1.33, 0.3], [4.57, 4.68, 9.96], [3.1, 1.52, 8.98], [10.92, 2.8, 9.92], [7.88, 5.01, 6.25], [7.5, 6.55, 3.52]], "Zr": [[1.25, 4.57, 7.13]]}}, "density": {"method": "The volume that VASP's r²SCAN+rVV10 gave after the learned potential's quench.", "known_error": "It was 4% from the measured density (root mean square) in 45 oxide glasses and dense films.", "g_per_cm3": 4.38}, "thermal_conductivity": {"method": "Calculated by the harmonic theory of Allen and Feldman, in r²SCAN+rVV10 without spin, by our plane-wave PAW DFT code. That relaxed the cell's atoms again at its volume, to 0.003 eV/Å, and found its force constants by perturbation theory, at 500 eV and Γ. They were interpolated to 4×4×4 wavevectors, with the long-ranged forces of the Born charges. A mode's diffusivity sums its couplings to the others by the heat flux, and we gave that sum's delta function a Gaussian's standard deviation of 1.1 meV, which is four spacings of the lower half of the modes. The modes have Bose–Einstein statistics, and the structure is frozen at every temperature. Anharmonicity, the long free paths of sound waves, any electrons' heat and a film's interfaces are left out.", "known_error": "It usually reads low, and it failed its check on films. For about 55 bulk oxide glasses at room temperature, it gave a median 0.8 of the measured value, and 0.65 to 1.1 for eight in ten. About a quarter of those were measured as diffusivities, which we multiplied by our own heat capacities. For 19 oxide and nitride films the median was 0.8 too, but that range was 0.5 to 1.6, and it predicted the changes between one laboratory's films no better than assuming none. In–Zn and In–Ga–Zn oxides read 0.45 to 0.75, and no oxide of Hf or Zr could be checked. Other temperatures are nearly unchecked, and the cold values can be much lower still, as Si₃N₄'s was at 100 K.", "at_300_k_w_per_m_k": 0.928, "along_x_y_and_z_at_300_k_w_per_m_k": [0.871, 0.92, 0.992], "by_temperature_w_per_m_k": {"100 K": 0.453, "150 K": 0.634, "200 K": 0.765, "250 K": 0.859, "300 K": 0.928, "400 K": 1.02, "500 K": 1.07, "600 K": 1.1}}, "dielectric_response": {"method": "Perturbation theory in r²SCAN+rVV10 by our DFT code, on a shifted 2×2×2 mesh, with the ions' part from the harmonic modes at Γ. One soft mode can dominate that part in a cell.", "known_error": "These weren't themselves checked against measurements. In 356 oxide cells both constants were a median 2% above those of a method in VASP, whose static constant erred by about 25% against measured oxides. That one was 1.6 to 1.8 times too high for five of nine films with much La or Zr, and only 0.4 to 0.6 of the four highest measured constants, those of Nb₂O₅, SrTa₂O₆, LaLuO₃ and a bismuth borate.", "electronic_dielectric_constant": 4.89, "static_dielectric_constant": 25.1, "mean_born_charges_e": {"La": 4.66, "Nb": 6.05, "O": -2.54, "Ti": 5.03, "Zr": 5.18}}, "run_times": ["r²SCAN+rVV10 relaxation, perturbation theory with a field and Allen–Feldman sums in our DFT code (101 atoms): 553 s on 16 vCPUs (AMD EPYC)."]}